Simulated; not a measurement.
{"material": "amorphous SiO₂/largely crystalline HfO₂ with an oxide layer of 75% Ta and 25% Be", "family": "dipole layers between amorphous silica and largely crystalline hafnia", "design": {"dopant": "Ta", "codopant": "Be", "share": 25}, "added_cations_1e14_per_cm2": {"Be": 1.81, "Ta": 5.44}, "method": "Learned potentials made this structure. NEP89 quenched the two films, and PET-MAD relaxed them, and then, with every mass set to 25 u, melted the middle of the stack at 5000 K, held it at 3200 K for 4.5 ps, cooled it to 1400 K in 9 ps and then to 100 K, and relaxed it. r²SCAN at 500 eV (PAW, Γ point, dipole correction) then relaxed it for up to 12 steps, towards 0.12 eV/Å. Atoms tagged 0 stayed where the potentials put them, and those tagged 2 moved as one body. The undoped stacks' and crystalline oxides' values were calculated beforehand in the DFT code, with the same PAW files. A threshold shift is the vacuum step of a blank, which is the same stack with a layer of HfO₂, less this stack's.", "check_against_measurements": "This method missed its check: for six elements, differences between mean shifts were 0.32 V off, where 0.25 was allowed and predicting no change gives 0.44. That supports a large change's direction, and not its size. The other quantities are unchecked. No measured shift was compared for Be.", "limits": "There is no silicon channel, gate metal or fixed charge, and the layer was put at the interface by hand. The potentials have no explicit long-range electrostatics. PET-MAD's energies favour large dipoles more than r²SCAN's do, so it probably exaggerates differences between layers. The slab's free faces can set its gap. The melt's height is fixed by an assumed volume for each oxide, which the added thickness mostly repeats.", "note": "This is one small glass. Its step scatters from glass to glass by 0.6 to 1.2 V, depending on the layer, so only the mean of many is a prediction. A state's shares are as the DFT code divides it among the atoms, and another division would give other shares.", "zero_of_the_shifts": "The blank only adds HfO₂ to HfO₂, which should shift nothing, yet its vacuum step lies 0.26 ± 0.05 V from that of the stack with no layer, for an unknown cause. So the zero of these shifts is unsure by about that much, and those from the blank were mostly more negative than the measured ones. This layer's mean shift is negative from the blank and positive from the stack with no layer, so the calculation doesn't show which way it moves a threshold.", "threshold_shift_of_all_cells_V": {"mean": -0.051, "standard_error": 0.069, "cells": 128, "mean_from_the_stack_with_no_layer": 0.214}, "r2SCAN": {"vacuum_step_hafnia_less_silica_eV": -2.255, "slab_gap_eV": 3.558, "highest_filled_state_shares": {"Si": 0.04, "O": 0.94, "Hf": 0.0, "Ta": 0.0, "Be": 0.02}, "lowest_empty_state_shares": {"Si": 0.01, "O": 0.37, "Hf": 0.08, "Ta": 0.54, "Be": 0.0}, "threshold_shift_V": 0.882, "largest_force_left_eV_per_angstrom": 0.11, "dopants": {"Be": {"effective_coordination_number": 3.12, "oxygen_bond_angstrom": 1.585, "share_of_its_oxygens_on_Si": 0.43, "share_of_its_oxygens_on_Hf": 0.71}, "Ta": {"effective_coordination_number": 5.16, "oxygen_bond_angstrom": 1.954, "share_of_its_oxygens_on_Si": 0.35, "share_of_its_oxygens_on_Hf": 0.58}}, "Si_O_Si_bridges": 42, "oxygens_on_one_Si": 12, "O_O_bonds": 0}, "structure_from_the_learned_potentials": {"cell_angstrom": [10.5, 10.5, 29.0], "elements": "Si Si Si O Si O Si O O O O Si Si Si Si O O Si O Si Si O O Si O Si O O Si O O Si O Si O Si Si O Si Si Si O O O O O O O O Si O O O O Si O O O O O O O O O O O O O O O O O O Hf Hf O O O O O O O O O Hf O O O O O O O O Hf O O O Hf O Hf O O Hf O Hf Hf Hf O O O Hf O O Hf Hf O O Hf O O Hf Hf O O O Hf Hf O O Hf Hf O Hf O O O O Hf Hf O O Hf O O O O O O O O Ta O Ta Be O O Ta O Ta O O Be O Ta O O O O Ta", "tags": "1011110001110111010111011010011010000100011100000101010010010000010101112111121121112221222121112212112211222222221122221121211112112121121212211111111111111111111111111", "positions_angstrom": [[2.98, 7.18, 11.299], [4.583, 10.281, 6.071], [5.522, 6.095, 10.927], [0.76, 1.493, 10.987], [6.118, 2.27, 12.818], [8.155, 4.002, 10.073], [7.96, 3.932, 8.457], [3.571, 0.845, 5.313], [2.392, 4.998, 7.575], [9.518, 3.338, 14.567], [5.881, 6.914, 9.59], [8.283, 5.253, 11.097], [2.43, 1.911, 5.83], [2.329, 1.53, 11.064], [4.6, 3.1, 10.379], [3.024, 0.692, 9.829], [4.439, 0.126, 7.674], [1.564, 6.65, 13.721], [9.932, 1.533, 7.329], [8.407, 3.969, 13.601], [0.586, 8.713, 11.751], [4.536, 7.091, 11.744], [4.771, 2.489, 8.852], [2.374, 1.132, 14.068], [4.921, 4.666, 10.478], [3.667, 1.329, 8.476], [2.956, 6.671, 9.767], [2.744, 3.464, 5.402], [8.448, 7.494, 6.628], [6.874, 5.763, 11.73], [2.85, 1.001, 12.544], [3.612, 7.319, 6.358], [2.212, 6.18, 12.324], [7.721, 10.218, 5.89], [0.664, 5.128, 5.709], [2.115, 6.365, 8.407], [6.062, 6.389, 8.097], [9.127, 4.845, 12.418], [2.249, 4.91, 5.95], [8.604, 1.15, 8.183], [9.87, 1.815, 5.726], [3.05, 2.988, 10.872], [0.396, 7.734, 13.146], [5.969, 0.927, 13.779], [9.361, 3.34, 5.388], [0.924, 1.578, 5.261], [7.606, 2.42, 7.998], [9.434, 7.773, 7.906], [8.337, 8.736, 5.587], [9.945, 7.203, 9.31], [4.711, 6.505, 7.236], [5.57, 2.156, 11.31], [7.852, 10.403, 7.502], [10.141, 9.926, 12.249], [9.651, 4.77, 6.132], [9.295, 4.494, 7.704], [0.619, 6.18, 8.953], [6.132, 10.405, 5.544], [3.072, 6.178, 5.302], [8.846, 6.474, 10.223], [4.128, 8.732, 5.772], [7.008, 7.414, 7.322], [8.808, 6.131, 5.797], [6.715, 4.896, 8.086], [2.352, 7.602, 7.368], [5.824, 6.914, 15.66], [8.712, 0.802, 5.146], [2.222, 8.624, 11.544], [2.51, 1.845, 7.457], [8.995, 0.801, 9.705], [0.031, 8.345, 10.287], [1.028, 5.376, 14.5], [8.53, 1.74, 23.78], [0.372, 8.8, 18.433], [8.305, 0.102, 19.808], [4.407, 1.648, 20.341], [9.532, 7.19, 18.149], [8.5, 3.49, 21.826], [1.94, 2.639, 14.456], [4.888, 3.27, 18.661], [0.845, 8.726, 23.854], [4.394, 7.006, 18.154], [6.992, 1.655, 19.482], [9.669, 5.188, 19.947], [4.654, 5.228, 22.31], [8.534, 8.732, 23.79], [8.497, 10.479, 21.834], [8.956, 2.937, 17.919], [5.774, 3.481, 22.014], [3.284, 1.732, 23.792], [8.503, 6.99, 21.825], [1.824, 8.856, 19.875], [0.53, 6.984, 22.025], [8.304, 3.344, 19.706], [4.738, 0.285, 18.366], [6.174, 9.786, 16.471], [3.286, 8.723, 23.78], [7.244, 6.981, 23.407], [2.06, 1.807, 19.452], [9.91, 5.236, 22.312], [6.662, 4.593, 16.799], [1.951, 5.113, 19.611], [7.238, 3.485, 23.406], [3.251, 6.961, 21.832], [8.196, 7.016, 19.627], [3.078, 0.102, 19.644], [9.91, 8.731, 22.323], [3.244, 10.485, 21.836], [3.245, 3.472, 21.827], [3.284, 5.219, 23.786], [9.911, 1.733, 22.319], [0.843, 1.734, 23.849], [0.841, 5.234, 23.844], [7.242, 10.483, 23.414], [2.982, 7.016, 19.701], [7.091, 8.953, 19.495], [0.522, 3.483, 22.028], [1.995, 10.479, 23.424], [6.095, 8.729, 23.838], [0.523, 10.481, 22.04], [3.143, 3.417, 19.738], [0.367, 5.464, 18.232], [6.089, 5.232, 23.836], [0.437, 8.796, 16.172], [8.531, 5.24, 23.777], [7.972, 6.225, 16.156], [5.517, 8.838, 18.188], [7.216, 1.792, 16.222], [4.165, 5.024, 16.81], [1.994, 6.975, 23.417], [9.804, 9.193, 14.479], [1.578, 7.114, 18.081], [4.653, 1.733, 22.316], [9.606, 8.8, 20.138], [6.091, 1.738, 23.839], [9.508, 1.725, 20.275], [7.173, 5.099, 19.712], [4.662, 8.727, 22.314], [5.564, 5.208, 18.427], [5.769, 10.482, 22.03], [5.3, 3.451, 13.529], [1.994, 3.479, 23.415], [5.776, 6.978, 22.016], [4.392, 5.368, 20.19], [1.466, 4.175, 17.115], [0.281, 1.95, 16.298], [4.068, 5.485, 14.476], [9.364, 10.477, 18.022], [9.682, 5.184, 16.516], [7.371, 4.886, 14.501], [2.252, 9.506, 15.952], [4.377, 8.713, 20.051], [0.69, 3.73, 15.476], [9.989, 0.705, 10.832], [3.483, 0.446, 15.15], [7.67, 2.723, 12.858], [4.05, 6.748, 15.938], [1.946, 10.145, 17.688], [5.388, 4.282, 15.262], [4.791, 2.599, 15.918], [1.279, 10.426, 14.43], [5.399, 1.743, 19.102], [8.938, 0.25, 15.168], [9.092, 1.398, 16.719], [8.621, 7.734, 15.035], [2.468, 7.599, 14.772], [3.847, 8.676, 16.533], [6.958, 6.955, 17.959], [5.689, 0.902, 15.656]]}, "structure_after_r2SCAN": {"cell_angstrom": [10.5, 10.5, 29.0], "elements": "Si Si Si O Si O Si O O O O Si Si Si Si O O Si O Si Si O O Si O Si O O Si O O Si O Si O Si Si O Si Si Si O O O O O O O O Si O O O O Si O O O O O O O O O O O O O O O O O O Hf Hf O O O O O O O O O Hf O O O O O O O O Hf O O O Hf O Hf O O Hf O Hf Hf Hf O O O Hf O O Hf Hf O O Hf O O Hf Hf O O O Hf Hf O O Hf Hf O Hf O O O O Hf Hf O O Hf O O O O O O O O Ta O Ta Be O O Ta O Ta O O Be O Ta O O O O Ta", "tags": "1011110001110111010111011010011010000100011100000101010010010000010101112111121121112221222121112212112211222222221122221121211112112121121212211111111111111111111111111", "positions_angstrom": [[2.993, 7.267, 11.241], [4.583, 10.281, 6.071], [5.541, 6.148, 10.914], [0.698, 1.691, 10.925], [5.954, 2.362, 12.824], [8.168, 4.045, 10.073], [7.96, 3.932, 8.457], [3.571, 0.845, 5.313], [2.392, 4.998, 7.575], [9.279, 3.369, 14.711], [5.914, 6.96, 9.58], [8.304, 5.281, 11.108], [2.43, 1.911, 5.83], [2.267, 1.712, 10.973], [4.578, 3.17, 10.331], [2.976, 0.764, 9.833], [4.439, 0.126, 7.674], [1.456, 6.818, 13.581], [9.932, 1.533, 7.329], [8.258, 4.018, 13.614], [0.601, 8.831, 11.612], [4.537, 7.145, 11.715], [4.771, 2.489, 8.852], [2.208, 1.46, 13.941], [4.965, 4.718, 10.441], [3.667, 1.329, 8.476], [2.984, 6.714, 9.734], [2.744, 3.464, 5.402], [8.448, 7.494, 6.628], [6.895, 5.822, 11.719], [2.792, 1.26, 12.472], [3.612, 7.319, 6.358], [2.148, 6.295, 12.232], [7.721, 10.218, 5.89], [0.664, 5.128, 5.709], [2.115, 6.365, 8.407], [6.062, 6.389, 8.097], [9.092, 4.808, 12.456], [2.249, 4.91, 5.95], [8.604, 1.15, 8.183], [9.87, 1.815, 5.726], [3.0, 3.148, 10.732], [0.296, 7.878, 12.99], [5.678, 1.086, 13.826], [9.361, 3.34, 5.388], [0.924, 1.578, 5.261], [7.606, 2.42, 7.998], [9.434, 7.773, 7.906], [8.337, 8.736, 5.587], [9.969, 7.218, 9.298], [4.711, 6.505, 7.236], [5.478, 2.203, 11.302], [7.852, 10.403, 7.502], [10.147, 10.068, 12.064], [9.651, 4.77, 6.132], [9.295, 4.494, 7.704], [0.63, 6.174, 8.973], [6.132, 10.405, 5.544], [3.072, 6.178, 5.302], [8.931, 6.52, 10.305], [4.128, 8.732, 5.772], [7.008, 7.414, 7.322], [8.808, 6.131, 5.797], [6.715, 4.896, 8.086], [2.352, 7.602, 7.368], [5.802, 7.307, 15.436], [8.712, 0.802, 5.146], [2.243, 8.727, 11.488], [2.51, 1.845, 7.457], [8.975, 0.818, 9.703], [0.086, 8.435, 10.158], [0.934, 5.577, 14.416], [8.183, 2.138, 23.48], [0.076, 9.17, 18.121], [8.02, 0.482, 19.48], [4.097, 1.994, 20.018], [9.175, 7.508, 17.788], [8.153, 3.889, 21.525], [1.732, 2.957, 14.293], [4.58, 3.682, 18.442], [0.498, 9.124, 23.553], [4.072, 7.388, 17.854], [6.691, 2.041, 19.161], [9.376, 5.622, 19.7], [4.307, 5.626, 22.009], [8.186, 9.131, 23.489], [8.15, 10.878, 21.533], [8.762, 3.292, 17.645], [5.427, 3.88, 21.713], [2.937, 2.131, 23.491], [8.156, 7.388, 21.524], [1.503, 9.251, 19.605], [0.183, 7.383, 21.724], [7.978, 3.688, 19.385], [4.503, 0.743, 17.927], [6.22, 10.088, 16.435], [2.938, 9.122, 23.48], [6.897, 7.38, 23.106], [1.73, 2.158, 19.179], [9.563, 5.635, 22.011], [6.51, 4.963, 16.699], [1.645, 5.53, 19.442], [6.891, 3.884, 23.106], [2.904, 7.36, 21.531], [7.916, 7.398, 19.381], [2.787, 0.48, 19.315], [9.563, 9.13, 22.022], [2.897, 10.883, 21.535], [2.898, 3.871, 21.526], [2.936, 5.618, 23.486], [9.564, 2.132, 22.018], [0.496, 2.132, 23.548], [0.494, 5.632, 23.543], [6.894, 10.882, 23.114], [2.667, 7.419, 19.419], [6.794, 9.338, 19.336], [0.175, 3.882, 21.727], [1.648, 10.878, 23.123], [5.748, 9.128, 23.537], [0.176, 10.879, 21.74], [2.784, 3.789, 19.41], [0.1, 5.813, 18.042], [5.742, 5.631, 23.535], [0.264, 9.073, 15.911], [8.184, 5.639, 23.476], [7.822, 6.583, 16.006], [5.301, 9.157, 17.957], [7.001, 2.117, 16.003], [4.014, 5.398, 16.539], [1.646, 7.374, 23.116], [9.653, 9.457, 14.223], [1.255, 7.467, 17.858], [4.306, 2.132, 22.015], [9.308, 9.143, 19.819], [5.744, 2.137, 23.538], [9.181, 2.112, 19.986], [6.893, 5.469, 19.49], [4.314, 9.126, 22.013], [5.28, 5.613, 18.228], [5.422, 10.881, 21.729], [5.183, 3.637, 13.422], [1.647, 3.878, 23.114], [5.429, 7.376, 21.715], [4.078, 5.794, 19.914], [1.313, 4.426, 17.104], [0.263, 2.175, 16.26], [4.099, 5.805, 14.22], [9.127, 10.845, 17.733], [9.584, 5.466, 16.271], [7.255, 5.045, 14.415], [2.102, 9.779, 15.706], [4.063, 9.15, 19.74], [0.538, 3.984, 15.454], [9.988, 0.806, 10.8], [3.257, 0.818, 15.082], [7.53, 2.752, 12.915], [4.017, 7.103, 15.63], [1.768, 10.409, 17.434], [5.286, 4.525, 15.12], [4.599, 2.934, 15.842], [1.121, 10.722, 14.232], [5.093, 2.15, 18.793], [8.83, 0.537, 14.913], [8.953, 1.79, 16.375], [8.485, 7.987, 14.789], [2.343, 7.832, 14.579], [3.799, 9.059, 16.164], [6.622, 7.365, 17.808], [5.434, 1.156, 15.718]]}, "run_times": ["melt and quench of 2 cells with the learned potential PET-MAD, 64 runs (169 atoms): 2,091 to 5,476 s each on 4 vCPUs (AMD EPYC, Intel Xeon).", "r²SCAN relaxation, 128 runs (169 atoms): 141 to 1,250 s each on 16 vCPUs (AMD EPYC, Intel Xeon).", "HSE06 single point, 4 runs (169 atoms): 439 to 1,078 s each on 16 vCPUs (AMD EPYC, Intel Xeon)."]}